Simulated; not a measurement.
{"formula": "Mn3Ir", "space_group": "P2_1/m", "property": "relaxed structure and formation energy", "method": {"name": "r²SCAN", "program": "dft", "known_error": "On magnetic metals in our tests, it missed measured formation enthalpies by 0.08 eV per atom and volumes by 2% on average. Its competing phases and elements may have used any of our builds. Put on one zero, their energies agreed within 0.13 meV per atom in nine of ten, but about one magnetic run in fifty ended in another state."}, "notes": ["A learned potential took the relaxation's first steps, and DFT finished it. No distortion of lower symmetry was looked for, except any that an order of spins or orbitals brings, so the crystal may be unstable against one.", "The values with spin–orbit coupling rest on a further run, with no atom moved and the spins started along c. All the others leave it out.", "The hull is built from a list of measured and predicted phases of these elements, in the same method. Most of those were relaxed by a learned potential and then loosely by DFT, which in a few left the potential's cell as it was.", "In our tests the cohesive energies of 22 transition metals missed by 0.4 eV per atom on average, and a compound carries its elements' errors in proportion.", "The states at the Fermi level are averaged over about 0.1 eV.", "A label such as Mn1 counts that element's sites, in the structure's order.", "The formation energy is relative to antiferromagnetic δ-Mn (lower in r²SCAN than its usual form) and fcc Ir.", "A non-collinear magnetic order, of which none was calculated, may be lower.", "r²SCAN can give a metal moments that are too large, or that the real one lacks, and can choose the wrong order.", "r²SCAN's large moments on Mn made several metals' volumes over 5% too large in our tests."], "values": {"formation_energy_eV_per_atom": -0.348, "energy_above_hull_meV_per_atom": 15, "cohesive_energy_eV_per_atom": 4.55, "band_gap_eV": 0.0, "states_at_fermi_level_per_eV_per_atom": 0.54, "unenhanced_sommerfeld_coefficient_mJ_per_K2_per_mol_of_atoms": 1.26, "density_g_per_cm3": 10.61, "volume_Å3_per_atom": 13.97, "magnetic_order": "antiferromagnetic", "kind_of_order_is_decided_in_this_method": true, "net_moment_μB_per_formula_unit": 0.0, "formation_energy_with_spin_orbit_eV_per_atom": -0.344, "band_gap_with_spin_orbit_eV": 0.0, "states_at_fermi_level_with_spin_orbit_per_eV_per_atom": 0.53, "dimensions_of_bonding": 3, "is_polar": false, "nearest_neighbours_Å": {"Mn–Mn": 2.59, "Mn–Ir": 2.64}, "neighbours": {"Mn1, Mn2, Mn3, Mn5 and Mn6": "8 Mn at 2.59 to 2.88 Å and 4 Ir at 2.64 to 2.75 Å", "Mn4": "8 Mn at 2.66 to 2.83 Å and 4 Ir at 2.66 to 2.69 Å [cuboctahedron]", "Ir1 and Ir2": "12 Mn at 2.64 to 2.75 Å"}, "shortest_distances_of_other_pairs_Å": {"Ir–Ir": 3.61}, "lowest_mixture_of_other_formulas": [{"formula": "Mn2Ir", "space_group": "Cmcm", "share_of_atoms": 0.75, "formation_energy_eV_per_atom": -0.408, "structure_is_from": "Alexandria"}, {"formula": "Mn", "share_of_atoms": 0.25}], "energy_above_that_mixture_meV_per_atom": -42}, "measured": ["Measured on IrMn3 (L12 (AuCu3 type), Pm-3m): band gap 0 eV (metallic, no gap).", "Measured on IrMn3 (L12 (AuCu3 type), Pm-3m): density 11070 kg/m³.", "Measured on IrMn3 (L12 (AuCu3 type), Pm-3m): density 11.07 g/cm³."], "structure": {"cell": {"a": 4.725, "b": 13.233, "c": 5.365, "beta": 91.33}, "sites": [["Mn", "2e", 0.0059, 0.25, 0.025], ["Mn", "2e", 0.0267, 0.25, 0.5298], ["Mn", "2e", 0.5352, 0.25, 0.769], ["Mn", "4f", 0.1605, 0.5848, 0.7384], ["Mn", "4f", 0.334, 0.0814, 0.5092], ["Mn", "4f", 0.3502, 0.0872, 0.0069], ["Ir", "2e", 0.5123, 0.25, 0.2776], ["Ir", "4f", 0.1565, 0.5809, 0.2364]], "relaxed_in": "r²SCAN", "before_relaxation": {"source": "a calculated one from the Alexandria database", "space_group": "Pmmn", "origin_choice": 2, "cell": {"a": 5.217, "b": 12.707, "c": 4.512}, "sites": [["Mn", "2a", 0.25, 0.25, 0.0067], ["Mn", "4e", 0.25, 0.5864, 0.336], ["Mn", "4f", 0.0023, 0.25, 0.5005], ["Mn", "8g", 0.0007, 0.0826, 0.1626], ["Ir", "2b", 0.25, 0.75, 0.9859], ["Ir", "4e", 0.25, 0.0835, 0.6653]]}}, "notes_on_the_results": {"notes": ["The crystal's relaxation began in space group Pmmn with 24 atoms in the primitive cell, and didn't keep that symmetry.", "The crystal lies 15 meV per atom above another structure of this formula, one built by analogy with a form of Re₃Ir, in space group Pm-3m. That structure has a formation energy of −0.363 eV per atom and 13.9 Å³ per atom, and is listed with 4 atoms in its primitive cell. On its own mesh of k-points, that structure's gap is zero in r²SCAN."]}, "run_times": {"relaxation_and_ground_state": ["The learned potential PET-OMat, first guess at the structure, which DFT may not use (24 atoms): 10 s on 4 vCPUs (AMD EPYC).", "r²SCAN single point (24 atoms, 32 k-points, spin-polarised): 31 s on 4 vCPUs (AMD EPYC).", "r²SCAN single point, 95 runs (spin-polarised): from 13 s (24 atoms, 140 k-points, light settings) to 2.0 min (48 atoms, 144 k-points) on 16 vCPUs (AMD EPYC), summing to 62 min.", "r²SCAN relaxation, 19 runs (spin-polarised): from 32 s (24 atoms, 120 k-points, 2 steps) to 6.1 min (48 atoms, 75 k-points, 15 steps) on 16 vCPUs (AMD EPYC), summing to 51 min.", "r²SCAN single point with band energies (48 atoms, 144 k-points, bands at 106 k-points, spin-polarised): 3.6 min on 16 vCPUs (AMD EPYC).", "r²SCAN single point with density of states (48 atoms, 45 k-points, 360-point k-mesh for the density of states, spin-polarised): 2.2 min on 16 vCPUs (AMD EPYC).", "r²SCAN+SOC single point with density of states (48 atoms, 45 k-points, 360-point k-mesh for the density of states): 12 min on 16 vCPUs (AMD EPYC).", "Together these used 35 vCPU-hours."]}}